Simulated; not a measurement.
{"fragment": "H", "formula": "H", "covered_by": "(EtCp)*, 4 in the cell, or 2.2 a nm²", "abbreviations": {"EtCp": "ethylcyclopentadienyl, C7H9"}, "face": "Rh(211)", "about": "Part of a network of reactions for the thermal atomic layer deposition of Rh on itself. The slab was cut from the crystal at rev-vdW-DF2's lattice (a = 3.811 Å), and is 8.4 Å thick, with its lowest 50% of atoms held. It has (111) terraces three atoms wide, between (100) steps. In rev-vdW-DF2's tests of this slab with Cl, CO and an adatom, a finer k-mesh than the energies' moved an energy of adsorption by up to 0.02 eV (1.3%), a wider cell (where the site was the same) by 0.006 eV (0.4%), and more held layers by 0.03 eV (1.7%), where the percentages are of those energies' mean size. The clean slab has no moment in rev-vdW-DF2, but r²SCAN+rVV10 has a magnetic state that is 2 meV an atom lower, which isn't used.", "method": "Plane-wave PAW DFT in our DFT code. rev-vdW-DF2 made the structures and vibrations, from starts that learned potentials proposed, and r²SCAN+rVV10, optB88-vdW and RPBE are single points on those structures. optB88-vdW is close kin to rev-vdW-DF2, so their agreement shows little. RPBE has no dispersion, so it binds large fragments too weakly, to the slab and to each other. A star marks what is adsorbed. Energies are electronic, with no zero-point energy unless they say so. PET-MAD ran with D3 dispersion. The slab is Rh120, with its lowest 60 atoms held, in a cell of 1.78 nm² by 27.5 Å, with a dipole correction. Its k-mesh is 2×2 shifted for structures and 2×2 shifted for energies, which are extrapolated from a Gaussian smearing of 0.2 eV. Each energy had a search for lower electronic states. rev-vdW-DF2's also tested for a magnet, and the other methods have spin only where it found one. In a bond or a structure the slab's atoms are marked (s) and the layer's (l), and z is from the slab's highest atom under the layer alone. Atoms count as bonded within 1.22 times the sum of their covalent radii plus 0.1 Å, and hollows of different stacking aren't told apart. Wavenumbers are with the slab held still, so by the reduced mass the stretch of a bond to one of its atoms is too low, by up to about half where that atom is much the lighter. The layer is held still too, so the stretch of a heavy atom's bond to one of its light atoms can be several times too low. The layer's copies are spectators, and whatever the equation names is added to them. Every structure has that same count, which stay whole on the slab but are arranged anew, and its energy is taken against the layer alone, as its own search arranged it, which needn't be the lowest way. What is added can squeeze the spectators into the rest of a small cell, which can cost more than on a wide face at this coverage. Only a metal atom that is added, bare or in a complex, may bond to spectators, and not if one of its ligands is their like. Any other bond to one counts as another species, and so as another step. Whether such a layer would form, or last at a process's temperature, isn't tested here.", "the_layer_alone_in_rev-vdW-DF2": {"copies_by_their_bonds": {"C to 1 Rh (×5)": 4}}, "known_errors": ["Against 9 binding energies of H, O and small molecules on Ru, Rh and Ir, derived from measurements, the mean absolute error was 0.33 eV (29% of the mean size) in rev-vdW-DF2, 0.49 (43%) in r²SCAN+rVV10, 0.33 (29%) in optB88-vdW and 0.29 (25%) in RPBE. In rev-vdW-DF2, all of them were too strong. RPBE's error is mostly that of NH₃ and two alkanes, which it binds too weakly or not at all. In rev-vdW-DF2, 7 differences between them of over 0.2 eV (0.61 on average) were 25% off, and 100% had the right sign. So rev-vdW-DF2 missed our pass mark (0.2 eV and 25%, with differences under 50% off and 85% right in sign). Trends between faces are barely tested. No measured case had a halogen, a precursor or a large ligand, or was on Mo or a compound.", "That check is of clean faces. Among spectators only two values were checked, water's binding among O on Ru and CO's barrier to burning among O on Rh (with 0.44 of a layer, against the measured 0.5), and the mean absolute error was 0.18 eV (20% of the mean size) in rev-vdW-DF2, 0.33 (37%) in r²SCAN+rVV10, 0.18 (21%) in optB88-vdW and 0.27 (30%) in RPBE. These are too few for a pass.", "A lower arrangement may exist. A fragment that is no step's reactant has seldom had such a start.", "Of 161 random states and tops on covered faces, a search twice as long from another seed found one lower by over 0.1 eV for 29 (18%), by 1.12 eV at most, and only a higher one for 25. It found one for 1 of the 2 that had none.", "In 14 random cases with no spin in the narrower cells, VASP's r²SCAN+rVV10 gave the saddles' heights over their two ends within 0.008 eV of this program's on average (1.0% of their mean size), and 0.04 eV at worst."], "search": "The learned potential PET-MAD relaxed 66 starts, and then 32 changes to the lowest. Some were set aside, as it bonded to a spectator (6 starts); a spectator broke up (2 starts). Another learned potential relaxed the lowest again. DFT relaxed 4 of the proposed structures.", "reaction": "0.5 H2(g) → H*", "its_energy_eV": {"covered": {"rev-vdW-DF2": -0.5, "r²SCAN+rVV10": -0.6, "optB88-vdW": -0.44, "RPBE": -0.31, "range": "0.29 eV, 63% of their mean size (0.16 eV without RPBE)", "signs": "agree"}, "clean": {"rev-vdW-DF2": -0.56, "r²SCAN+rVV10": -0.68, "optB88-vdW": -0.52, "RPBE": -0.43}}, "rise_from_the_clean_face_eV": {"rev-vdW-DF2": 0.06, "r²SCAN+rVV10": 0.08, "optB88-vdW": 0.08, "RPBE": 0.12, "range": "0.06 eV, of values near zero (0.02 eV without RPBE)", "signs": "agree"}, "in_rev-vdW-DF2": {"bonded": "H to 2 Rh", "bonded_on_the_clean_face": "H to 2 Rh", "bonds_to_the_slab_Å": {"H1–Rh(s)": [1.75, 1.75]}, "bader_charge_e": -0.14, "work_function_eV": {"the_layer_alone": 3.75, "with_it": 3.74}, "wavenumbers_cm-1": "467 1047 1280", "to_the_nearest_spectators_Å": ["H1–C(l) 2.72", "H1–C(l) 2.74", "H1–H(l) 2.91"], "structure_Å": "H1 0.00 0.00 0.64; Rh(s) -1.17 1.16 0.04; Rh(s) -0.56 -1.52 -0.03; C(l) -1.29 1.87 2.13; C(l) -1.20 -2.12 1.89; H(l) 1.97 1.92 1.59"}, "notes": ["Some of the clean face's values are from a cell of another width."], "run_times": ["a search for a fragment's layers with the learned potential PET-MAD (280 atoms): 9,642 s on 16 vCPUs (AMD EPYC).", "anneals by molecular dynamics, and relaxations with a learned potential, and not DFT (184 atoms): 124 s on one shared H100.", "relaxations with a learned potential, and not DFT, 2 runs (184 to 185 atoms): 2 s each on one shared H100.", "rev-vdW-DF2 relaxation of a slab in our DFT code, 9 runs (184 to 185 atoms): 559 to 1,231 s each on 16 vCPUs (AMD EPYC, Intel Xeon).", "rev-vdW-DF2 single point on a slab in our DFT code, with a search for lower electronic states, 5 runs (184 to 185 atoms): 382 to 1,881 s each on 16 vCPUs (AMD EPYC, Intel Xeon).", "a search for a fragment's poses with the learned potential PET-MAD (121 atoms): 96 s on 16 vCPUs (AMD EPYC).", "a search for a fragment's poses among spectators with the learned potential PET-MAD (185 atoms): 734 s on 16 vCPUs (Intel Xeon).", "r²SCAN+rVV10 single point on a slab in our DFT code, with a search for lower electronic states, 2 runs (184 to 185 atoms): 514 to 950 s each on 16 vCPUs (Intel Xeon).", "optB88-vdW single point on a slab in our DFT code, with a search for lower electronic states, 2 runs (184 to 185 atoms): 142 to 145 s each on 16 vCPUs (AMD EPYC).", "RPBE single point on a slab in our DFT code, with a search for lower electronic states, 2 runs (184 to 185 atoms): 87 to 121 s each on 16 vCPUs (AMD EPYC).", "rev-vdW-DF2 force constants of an adsorbate by finite differences in our DFT code (185 atoms): 1,246 s on 16 vCPUs (Intel Xeon)."]}